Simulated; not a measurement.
{"material": "amorphous SiO₂/largely crystalline HfO₂ with an oxide layer of 50% Tm and 50% Zr", "family": "dipole layers between amorphous silica and largely crystalline hafnia", "design": {"dopant": "Tm", "codopant": "Zr", "share": 50}, "added_cations_1e14_per_cm2": {"Tm": 3.63, "Zr": 3.63}, "method": "Learned potentials made this structure. NEP89 quenched the two films, and PET-MAD relaxed them, and then, with every mass set to 25 u, melted the middle of the stack at 5000 K, held it at 3200 K for 4.5 ps, cooled it to 1400 K in 9 ps and then to 100 K, and relaxed it. r²SCAN in our DFT code at 500 eV (PAW, Γ point, dipole correction) then relaxed it for up to 12 steps, towards 0.12 eV/Å. Atoms tagged 0 stayed where the potentials put them, and those tagged 2 moved as one body. The undoped stacks' and crystalline oxides' values were calculated beforehand in our DFT code, with the same PAW files. A threshold shift is the vacuum step of a blank, which is the same stack with a layer of HfO₂, less this stack's. The learned potential is poor for open 4f shells, so it melted Lu in place of Tm, and only the DFT relaxation tells the two apart. There Tm is trivalent, with its 4f electrons held in the core, so their levels are left out of the gap.", "check_against_measurements": "This method missed its check: for six elements, differences between mean shifts were 0.32 V off, where 0.25 was allowed and predicting no change gives 0.44. That supports a large change's direction, and not its size. The other quantities are unchecked. No measured shift was compared for Tm. No measured shift was compared for Zr.", "limits": "There is no silicon channel, gate metal or fixed charge, and the layer was put at the interface by hand. The potentials have no explicit long-range electrostatics. PET-MAD's energies favour large dipoles more than r²SCAN's do, so it probably exaggerates differences between layers. The slab's free faces can set its gap. The melt's height is fixed by an assumed volume for each oxide, which the added thickness mostly repeats.", "note": "This is one small glass. Its step scatters from glass to glass by 0.6 to 1.2 V, depending on the layer, so only the mean of many is a prediction. A state's shares are as our DFT code divides it among the atoms, and another division would give other shares.", "caution": "Some of these results are doubtful; see the notes after them.", "zero_of_the_shifts": "The blank only adds HfO₂ to HfO₂, which should shift nothing, yet its vacuum step lies 0.26 ± 0.05 V from that of the stack with no layer, for an unknown cause. So the zero of these shifts is unsure by about that much, and those from the blank were mostly more negative than the measured ones. This layer's mean shift is negative from the blank and positive from the stack with no layer, so the calculation doesn't show which way it moves a threshold.", "threshold_shift_of_all_cells_V": {"mean": -0.135, "standard_error": 0.071, "cells": 128, "mean_from_the_stack_with_no_layer": 0.13}, "r2SCAN": {"vacuum_step_hafnia_less_silica_eV": -1.646, "slab_gap_eV": 4.357, "highest_filled_state_shares": {"Si": 0.0, "O": 0.94, "Hf": 0.04, "Tm": 0.01, "Zr": 0.01}, "lowest_empty_state_shares": {"Si": 0.01, "O": 0.31, "Hf": 0.08, "Tm": 0.02, "Zr": 0.59}, "threshold_shift_V": -0.149, "largest_force_left_eV_per_angstrom": 0.143, "dopants": {"Tm": {"effective_coordination_number": 5.52, "oxygen_bond_angstrom": 2.213, "share_of_its_oxygens_on_Si": 0.39, "share_of_its_oxygens_on_Hf": 0.74}, "Zr": {"effective_coordination_number": 5.78, "oxygen_bond_angstrom": 2.098, "share_of_its_oxygens_on_Si": 0.36, "share_of_its_oxygens_on_Hf": 0.73}}, "Si_O_Si_bridges": 41, "oxygens_on_one_Si": 14, "O_O_bonds": 0}, "structure_from_the_learned_potentials": {"cell_angstrom": [10.5, 10.5, 29.0], "elements": "Si O O Si O O Si O O O O O O O O O O O Si Si O Si O O O O Si Si O O Si O O Si Si O Si O Si Si O O O O Si Si O O O O O O O Si Si O O O Si Si Si O O Si O O O Si O O O Si O O O O Hf O O O O Hf O O O O Hf O O O O O O Hf O Hf O O Hf O O O O Hf Hf Hf Hf Hf O Hf Hf Hf Hf O Hf Hf Hf O Hf O O O O Hf O Hf O O O O O O O O O O Hf O O Hf O Hf O O O Tm O O O O O O O Zr Tm Zr O Tm O O Zr O Tm O Zr O", "tags": "0010011010001101100100001001101110110010011110000110110111001001011101011112112111121122221212222122122211212111212211221112211122121222112221121111111111111111111111", "positions_angstrom": [[9.808, 4.388, 6.21], [6.827, 3.411, 8.004], [0.13, 5.889, 9.972], [0.954, 9.727, 6.657], [6.502, 7.398, 5.661], [5.084, 6.922, 9.968], [3.016, 4.542, 9.466], [2.878, 5.903, 8.566], [8.56, 7.501, 9.982], [0.759, 0.532, 5.672], [5.803, 4.938, 6.213], [9.678, 7.114, 7.665], [9.962, 0.873, 12.17], [4.48, 0.94, 11.738], [9.866, 4.404, 7.825], [2.923, 8.179, 9.61], [7.319, 1.013, 11.913], [4.779, 7.23, 7.498], [6.358, 0.833, 6.645], [8.678, 0.198, 11.403], [8.28, 4.0, 5.816], [10.03, 7.358, 6.102], [0.396, 3.266, 5.717], [7.738, 0.859, 7.544], [6.289, 4.597, 10.282], [0.888, 8.255, 5.976], [6.811, 3.658, 6.407], [9.877, 7.014, 10.847], [2.333, 9.93, 11.394], [4.859, 0.7, 7.362], [10.439, 4.386, 9.376], [2.691, 7.557, 12.354], [1.957, 1.902, 11.625], [3.263, 0.778, 7.796], [5.813, 3.428, 9.218], [3.75, 4.942, 10.932], [3.914, 7.117, 8.842], [10.159, 9.804, 7.679], [5.894, 1.706, 11.573], [6.037, 6.415, 6.857], [4.265, 3.652, 8.823], [9.912, 4.883, 15.254], [6.008, 2.053, 10.006], [1.54, 3.856, 9.455], [5.228, 5.698, 10.997], [0.844, 1.93, 6.522], [7.196, 6.24, 8.015], [6.655, 10.052, 5.664], [10.175, 5.834, 5.535], [8.564, 8.447, 17.035], [9.339, 3.727, 10.37], [2.39, 1.992, 7.085], [0.506, 8.154, 11.01], [3.014, 0.818, 11.006], [7.415, 8.677, 6.059], [8.324, 9.209, 11.898], [1.363, 1.01, 14.063], [3.197, 0.964, 9.404], [9.21, 0.554, 8.191], [8.287, 7.394, 8.434], [8.551, 9.603, 15.802], [6.299, 2.237, 5.801], [8.869, 8.301, 5.414], [2.151, 8.349, 11.081], [10.222, 1.77, 7.722], [9.984, 2.47, 15.67], [5.179, 1.329, 14.738], [0.761, 1.695, 12.707], [7.6, 8.695, 7.701], [8.958, 0.372, 9.797], [2.43, 9.941, 7.325], [9.747, 3.518, 14.437], [4.636, 5.446, 17.832], [3.247, 9.478, 15.636], [4.408, 8.317, 18.924], [6.483, 8.906, 23.574], [8.336, 1.694, 19.432], [3.028, 0.157, 19.813], [2.985, 8.909, 23.576], [1.275, 0.206, 17.838], [4.666, 2.834, 17.865], [4.752, 1.404, 19.408], [6.514, 5.188, 19.88], [4.729, 6.504, 21.572], [7.44, 6.496, 14.715], [4.955, 0.146, 17.673], [4.728, 2.506, 23.148], [9.981, 6.468, 23.533], [1.231, 9.228, 21.763], [2.981, 3.654, 23.586], [7.189, 5.817, 17.514], [6.479, 1.213, 23.519], [9.735, 7.859, 19.619], [2.982, 10.343, 22.043], [1.224, 1.258, 21.563], [6.483, 10.344, 22.046], [4.727, 1.253, 21.563], [9.077, 6.381, 12.151], [9.983, 10.348, 22.049], [9.983, 8.911, 23.581], [10.182, 0.13, 19.938], [4.732, 9.226, 21.757], [8.232, 1.257, 21.567], [4.733, 7.76, 23.153], [1.351, 1.493, 19.473], [6.364, 3.974, 18.058], [1.229, 2.506, 23.153], [5.801, 6.317, 15.949], [6.476, 3.654, 23.576], [0.959, 6.482, 19.349], [9.402, 6.818, 15.713], [5.242, 9.928, 15.329], [8.234, 7.76, 23.154], [1.392, 8.15, 18.325], [6.48, 5.094, 22.052], [2.98, 5.095, 22.059], [4.926, 6.597, 19.519], [6.232, 0.01, 19.95], [1.232, 7.762, 23.158], [9.979, 1.215, 23.524], [8.228, 0.042, 18.349], [1.688, 2.662, 17.306], [8.152, 3.111, 17.811], [9.981, 5.098, 22.06], [8.235, 6.506, 21.571], [6.367, 2.794, 14.486], [6.484, 2.546, 19.618], [9.703, 6.169, 17.631], [8.232, 3.98, 21.766], [8.236, 9.229, 21.761], [9.923, 5.221, 19.943], [2.982, 6.467, 23.529], [3.0, 5.589, 19.868], [2.977, 1.212, 23.514], [1.231, 3.981, 21.771], [6.485, 6.464, 23.524], [6.495, 9.359, 18.272], [10.178, 2.59, 19.233], [4.727, 3.977, 21.761], [8.23, 2.508, 23.153], [9.979, 3.657, 23.585], [3.069, 4.089, 18.263], [6.011, 4.135, 15.821], [1.227, 6.509, 21.575], [8.731, 8.642, 14.518], [10.172, 3.984, 17.499], [0.649, 7.425, 15.238], [5.802, 8.29, 16.582], [1.456, 5.181, 17.885], [2.94, 2.759, 19.755], [4.066, 6.47, 15.122], [7.238, 0.008, 15.816], [6.194, 6.117, 12.225], [7.372, 7.85, 13.076], [3.067, 9.41, 17.852], [8.29, 6.416, 19.242], [5.942, 3.058, 12.532], [2.562, 7.705, 14.446], [8.256, 3.409, 13.78], [9.965, 10.317, 16.186], [0.98, 1.172, 15.991], [6.778, 7.769, 19.46], [8.008, 4.496, 11.798], [5.83, 8.868, 13.755], [10.126, 9.357, 18.349], [0.254, 3.192, 13.208]]}, "structure_after_r2SCAN": {"cell_angstrom": [10.5, 10.5, 29.0], "elements": "Si O O Si O O Si O O O O O O O O O O O Si Si O Si O O O O Si Si O O Si O O Si Si O Si O Si Si O O O O Si Si O O O O O O O Si Si O O O Si Si Si O O Si O O O Si O O O Si O O O O Hf O O O O Hf O O O O Hf O O O O O O Hf O Hf O O Hf O O O O Hf Hf Hf Hf Hf O Hf Hf Hf Hf O Hf Hf Hf O Hf O O O O Hf O Hf O O O O O O O O O O Hf O O Hf O Hf O O O Tm O O O O O O O Zr Tm Zr O Tm O O Zr O Tm O Zr O", "tags": "0010011010001101100100001001101110110010011110000110110111001001011101011112112111121122221212222122122211212111212211221112211122121222112221121111111111111111111111", "positions_angstrom": [[9.808, 4.388, 6.21], [6.827, 3.411, 8.004], [0.196, 5.894, 9.912], [0.954, 9.727, 6.657], [6.502, 7.398, 5.661], [5.076, 6.911, 9.971], [3.014, 4.537, 9.465], [2.878, 5.903, 8.566], [8.584, 7.46, 9.98], [0.759, 0.532, 5.672], [5.803, 4.938, 6.213], [9.678, 7.114, 7.665], [10.099, 0.873, 12.103], [4.604, 0.854, 11.72], [9.866, 4.404, 7.825], [2.938, 8.223, 9.53], [7.421, 0.907, 11.917], [4.779, 7.23, 7.498], [6.358, 0.833, 6.645], [8.806, 0.174, 11.38], [8.28, 4.0, 5.816], [10.03, 7.358, 6.102], [0.396, 3.266, 5.717], [7.738, 0.859, 7.544], [6.276, 4.57, 10.285], [0.888, 8.255, 5.976], [6.811, 3.658, 6.407], [9.943, 6.993, 10.806], [2.429, 9.887, 11.4], [4.859, 0.7, 7.362], [10.456, 4.382, 9.362], [2.813, 7.446, 12.186], [2.113, 1.892, 11.469], [3.263, 0.778, 7.796], [5.815, 3.405, 9.222], [3.751, 4.926, 10.931], [3.914, 7.117, 8.842], [10.159, 9.804, 7.679], [6.011, 1.64, 11.584], [6.037, 6.415, 6.857], [4.265, 3.652, 8.823], [10.108, 4.765, 15.106], [6.074, 2.049, 10.028], [1.548, 3.836, 9.43], [5.229, 5.681, 10.987], [0.844, 1.93, 6.522], [7.196, 6.24, 8.015], [6.655, 10.052, 5.664], [10.175, 5.834, 5.535], [8.766, 8.424, 16.778], [9.362, 3.755, 10.377], [2.39, 1.992, 7.085], [0.568, 8.143, 10.969], [3.152, 0.745, 10.978], [7.415, 8.677, 6.059], [8.52, 9.168, 11.822], [1.621, 0.891, 13.839], [3.298, 0.902, 9.39], [9.21, 0.554, 8.191], [8.287, 7.394, 8.434], [8.808, 9.61, 15.52], [6.299, 2.237, 5.801], [8.869, 8.301, 5.414], [2.205, 8.331, 11.011], [10.222, 1.77, 7.722], [10.332, 2.354, 15.501], [5.222, 1.182, 14.619], [0.952, 1.653, 12.563], [7.6, 8.695, 7.701], [8.994, 0.388, 9.782], [2.43, 9.941, 7.325], [10.002, 3.401, 14.283], [5.016, 5.239, 17.549], [3.484, 9.28, 15.433], [4.786, 8.083, 18.622], [6.854, 8.686, 23.296], [8.727, 1.523, 19.177], [3.391, -0.051, 19.538], [3.356, 8.689, 23.297], [1.588, 0.026, 17.585], [5.043, 2.636, 17.628], [5.134, 1.202, 19.14], [6.879, 4.979, 19.607], [5.101, 6.284, 21.293], [7.666, 6.336, 14.472], [5.316, -0.065, 17.387], [5.099, 2.286, 22.869], [10.352, 6.248, 23.254], [1.603, 9.008, 21.484], [3.352, 3.434, 23.307], [7.569, 5.662, 17.243], [6.85, 0.993, 23.24], [10.066, 7.711, 19.367], [3.353, 10.123, 21.764], [1.595, 1.038, 21.284], [6.855, 10.124, 21.767], [5.098, 1.033, 21.284], [9.174, 6.334, 12.103], [10.354, 10.128, 21.77], [10.354, 8.691, 23.302], [10.504, -0.049, 19.655], [5.104, 9.006, 21.478], [8.603, 1.037, 21.288], [5.104, 7.54, 22.874], [1.713, 1.317, 19.211], [6.755, 3.771, 17.801], [1.6, 2.286, 22.874], [6.078, 6.092, 15.719], [6.847, 3.434, 23.297], [1.312, 6.32, 19.068], [9.573, 6.699, 15.503], [5.424, 9.792, 15.138], [8.605, 7.54, 22.875], [1.708, 7.98, 18.057], [6.851, 4.874, 21.773], [3.351, 4.875, 21.78], [5.291, 6.37, 19.254], [6.576, -0.22, 19.684], [1.603, 7.542, 22.879], [10.351, 0.995, 23.245], [8.526, -0.069, 18.043], [2.059, 2.497, 17.079], [8.548, 2.948, 17.598], [10.353, 4.878, 21.78], [8.606, 6.286, 21.292], [6.78, 2.299, 14.486], [6.858, 2.331, 19.362], [10.066, 6.098, 17.409], [8.603, 3.76, 21.487], [8.607, 9.009, 21.482], [10.298, 5.023, 19.644], [3.353, 6.247, 23.25], [3.384, 5.367, 19.6], [3.349, 0.992, 23.235], [1.602, 3.761, 21.492], [6.856, 6.244, 23.245], [6.829, 9.108, 18.04], [10.571, 2.422, 18.998], [5.098, 3.757, 21.482], [8.601, 2.288, 22.874], [10.35, 3.437, 23.306], [3.43, 3.883, 17.997], [6.46, 3.832, 15.631], [1.599, 6.289, 21.296], [8.894, 8.527, 14.334], [10.538, 3.862, 17.276], [0.816, 7.301, 15.02], [6.157, 8.13, 16.278], [1.84, 5.036, 17.617], [3.314, 2.557, 19.497], [4.33, 6.25, 14.932], [7.594, 0.182, 15.315], [6.244, 6.092, 12.175], [7.526, 7.773, 12.898], [3.382, 9.222, 17.648], [8.657, 6.23, 19.002], [6.162, 2.918, 12.61], [2.78, 7.492, 14.283], [8.535, 3.211, 13.634], [10.275, 10.191, 15.912], [1.318, 1.029, 15.76], [7.127, 7.552, 19.235], [8.002, 4.444, 11.828], [5.978, 8.804, 13.527], [10.427, 9.193, 18.065], [0.556, 3.16, 13.086]]}, "notes_on_the_results": {"known_limit": "Where our DFT code holds a lanthanide's 4f shell in the core, it uses pslibrary's PAW files with an added f projector. That projector was set by agreement with VASP, so a repeat in VASP isn't wholly independent. "}, "run_times": ["melt and quench of 2 cells with the learned potential PET-MAD, 64 runs (166 atoms): 2,627 to 6,850 s each on 4 vCPUs (AMD EPYC, Intel Xeon).", "r²SCAN relaxation in our DFT code, 128 runs (166 atoms): 137 to 1,995 s each on 16 vCPUs (AMD EPYC, Intel Xeon).", "HSE06 single point in our DFT code, 4 runs (166 atoms): 693 to 1,357 s each on 16 vCPUs (AMD EPYC, Intel Xeon)."]}